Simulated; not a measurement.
{"formula": "NbCrIr6", "space_group": "P-6m2", "property": "magnetic ordering temperature, exchange couplings and magnons", "method": {"name": "r²SCAN linear response, with a classical Monte Carlo", "program": "The DFT code and UppASD 6.0.2"}, "notes": ["The spins are turned slightly, with all the electrons free to relax, and the energy is mapped on E = −Σ J e·e over pairs of unit vectors, so a positive J favours parallel spins.", "The Curie–Weiss temperature is much rougher than an ordering temperature, and can have the wrong sign where couplings compete.", "A coupling's neighbours are the number of such pairs that an atom of its first site has, on average.", "The values leave out spin–orbit coupling.", "The remaining notes are on the crystal's structure and ground state.", "r²SCAN puts the magnetic metals Cr, Fe and Co too low in energy beside many of their compounds, so one that has been made can seem unstable, most of all where that element is among its competing phases.", "r²SCAN can give a metal moments that are too large, or that the real one lacks, and can choose the wrong order."], "caution": "Some of these results are doubtful; see the notes after them.", "values": {"neel_temperature_K": 292, "mean_field_temperature_K": 393, "curie_weiss_temperature_K": 166, "model_keeps_the_order": true, "magnon_bandwidth_meV": 240, "fastest_magnon_speed_km_per_s": 40, "mean_spins_with_what_they_induce_μB": {"Cr": 1.3}, "chief_couplings": [{"pair": "Cr–Cr", "distance_Å": 4.39, "neighbours": 2, "spins": "opposed", "J_meV": -11.7}, {"pair": "Cr–Cr", "distance_Å": 5.49, "neighbours": 6, "spins": "parallel", "J_meV": 13.6}, {"pair": "Cr–Cr", "distance_Å": 8.77, "neighbours": 2, "spins": "parallel", "J_meV": 2.4}, {"pair": "Cr–Cr", "distance_Å": 9.52, "neighbours": 6, "spins": "parallel", "J_meV": -1.6}, {"pair": "Cr–Cr", "distance_Å": 10.48, "neighbours": 12, "spins": "opposed", "J_meV": -0.49}, {"pair": "Cr–Cr", "distance_Å": 10.99, "neighbours": 6, "spins": "parallel", "J_meV": -1.5}]}, "structure": {"cell": {"a": 5.494, "c": 4.387}, "sites": [["Nb", "1a", 0, 0, 0], ["Cr", "1d", "1/3", "2/3", 0.5], ["Ir", "3j", 0.4971, 0.5029, 0], ["Ir", "3k", 0.8297, 0.1703, 0.5]], "relaxed_in": "r²SCAN", "starting_structure": "a calculated one from the Open Quantum Materials Database"}, "ground_state": {"method": "r²SCAN", "program": "dft", "energy_above_hull_meV_per_atom": 51, "magnetic_order": "antiferromagnetic"}, "notes_on_the_results": {"notes": ["In this calculation it is a metal.", "All of one atom's couplings add up to: Cr +102 meV. In such a sum each counts as positive where it favours this order. The model fades them out between 12 and 24 Å, and each sum is of the faded ones, though the chief couplings are given whole. In the model, parallel spins lie 29 meV per spin above this order, with the structure held.", "In the model this order is stable against every small turn, so no spiral, canting or other order lies lower.", "The magnons are from linear spin-wave theory without anisotropy. The long waves' speed in the slowest direction couldn't be settled. The higher magnons would be broadened by the electrons' spin flips.", "The response is on a k-mesh of 486 points, with a smearing of 0.1 eV.", "A metal's distant couplings converge slowly. In our test on 142 metals of up to 16 atoms, by the force theorem, a k-mesh 1.5 times as fine, with the couplings faded out by 36 Å, changed the mean-field temperature by a median 1%. It changed those stiffnesses and magnon speeds that we would give as values by a median 3%, and one in ten by over 14%, and it reversed the order's stability against small turns in 9 of the metals."]}, "run_times": {"this_property": ["r²SCAN single point (16 atoms, 75 k-points, spin-polarised, light settings): 25 s on 4 vCPUs (Intel Xeon).", "r²SCAN single point with exchange couplings (16 atoms, 486 k-points, spin-polarised): 23 min on 16 vCPUs (Intel Xeon).", "UppASD, classical Heisenberg Monte Carlo temperature scan with the model's ground state and spin waves (2 spins and 514 couplings per cell, supercells of some thousands of spins): 4.2 min on 2 vCPUs (AMD EPYC).", "Together these used 6.3 vCPU-hours."]}}